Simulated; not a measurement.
{"formula": "Mn(C5H4O3NS)2·2H2O", "space_group": "P2_1/c", "property": "a calculation that gave no result", "of": {"calculation": "magnetocrystalline anisotropy", "settings": {"functional": "r2SCAN", "self-consistent": false}}, "method": {"name": "magnetocrystalline anisotropy, for the crystal as relaxed in r²SCAN+rVV10", "program": "dft"}, "notes": ["The remaining notes are on the crystal's structure and ground state.", "Without a U, the gap in r²SCAN+rVV10 of a compound with moments on an open d shell can be several times too narrow.", "r²SCAN+rVV10 can choose the wrong magnetic order, or give one to a crystal that really has none."], "caution": "The crystal's structure or ground state is in some doubt; see the notes after the results.", "structure": {"cell": {"a": 7.616, "b": 12.979, "c": 6.978, "beta": 94.98}, "sites": [["N", "4e", 0.2023, 0.1174, 0.1149], ["H", "4e", 0.0265, 0.2371, 0.0609], ["H", "4e", 0.1158, 0.6627, 0.7231], ["H", "4e", 0.1438, 0.5696, 0.8628], ["H", "4e", 0.2467, 0.1245, 0.6334], ["H", "4e", 0.397, 0.0088, 0.179], ["H", "4e", 0.4403, 0.675, 0.7656], ["Mn", "2a", 0, 0, 0], ["C", "4e", 0.1624, 0.2181, 0.1047], ["C", "4e", 0.2858, 0.2046, 0.6454], ["C", "4e", 0.3685, 0.0906, 0.1703], ["C", "4e", 0.4583, 0.2323, 0.7012], ["C", "4e", 0.5008, 0.6635, 0.2848], ["O", "4e", 0.0698, 0.5944, 0.7501], ["O", "4e", 0.1888, 0.7157, 0.1442], ["O", "4e", 0.2173, 0.5786, 0.3849], ["O", "4e", 0.297, 0.5465, 0.0601], ["S", "4e", 0.2832, 0.6232, 0.2112]], "relaxed_in": "r²SCAN+rVV10", "starting_structure": "a measured one from the Crystallography Open Database"}, "ground_state": {"method": "r²SCAN+rVV10", "program": "dft", "energy_above_hull_meV_per_atom": 204, "magnetic_order": "ferromagnetic", "kind_of_order_is_decided_in_this_method": false}, "notes_on_the_results": {"notes": ["The anisotropy is not settled, since second variation comes out unstable, and self-consistent runs alone aren't made for an order of so low a symmetry. The finest k-mesh has 18 points, with a smearing of 0.05 eV. An unstable response may be the method's fault, or the calculated collinear order may be no minimum.", "The remaining notes are on the crystal's structure and ground state.", "Its volume ends 6% smaller than in the measured structure from which it began. The calculation leaves out thermal and zero-point expansion.", "The magnetic order is undecided, since the lowest states are too close to rank with confidence."]}, "run_times": {"this_calculation": ["r²SCAN single point with force-theorem magnetic anisotropy, stopped by an error, 3 runs (70 atoms, 18 k-points, spin-polarised): 2.2 to 3.6 min each on 16 vCPUs (AMD EPYC), summing to 8.3 min.", "r²SCAN single point (70 atoms, 18 k-points, spin-polarised): 49 s on 16 vCPUs (AMD EPYC).", "pymatgen, Ewald sums of magnetic dipoles: 1 s on 4 vCPUs (AMD EPYC).", "Together these used 2.4 vCPU-hours."]}}